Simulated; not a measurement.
{"property": "binding energies and charge levels of a defect pair", "host": "bulk 2H-MoS₂", "formula": "MoS2", "space_group": "P6_3/mmc", "defect": "N on a site of S next to Nb on a site of Mo", "symbol": "N_S–Nb_Mo", "method": "The defects' values and the gaps are calculated by DFT, and not measured. The main ones are the hybrid HSE06's, with r²SCAN's beside them where those were obtained. The program is the DFT code, a plane-wave PAW code, at 420 eV, with one mean-value k-point in each supercell. In every functional the cell is held at the measured lattice, and the host's sites and the distances between them are r²SCAN's. At each charge r²SCAN relaxed many starts in the small cell (sites, bonds made or broken, spins and random moves), and the best of those in the main cell. HSE06 then relaxed the best few at the charges that might be stable, with further starts where a carrier might settle on one atom. Charged cells have Kumagai and Oba's correction (Phys. Rev. B 89, 195205), by our own code, with the static permittivity. Band edges are the perfect crystal's in the same functional, a hybrid's from a coarse mesh plus r²SCAN's change to a fine one, and they aren't shifted to the measured gap. As a check of the size, r²SCAN's lowest structures were relaxed again in the large cell. There is no spin–orbit coupling, dispersion term or vibrational energy. Each run's spin is collinear and fixed. Open shells with no net spin were tried only on dangling bonds in a covalent crystal, or where some moments had turned over by themselves. Holes on separate anions were mostly tried only with parallel spins, so their net spin is undecided.", "known_error": "Against 60 measured levels of pairs, most of them in Si and none a deep one in an oxide, this method's HSE06 missed by 0.09 eV on average and by at most 0.42, so close levels or spins may be in the wrong order, and 14 of the 60 came out metastable or at or beyond a band's edge. Against 18 measured binding energies HSE06 missed by 0.21 eV on average and by at most 0.74, nearly always binding too strongly. Other functionals' values weren't checked against measurements. Levels in wide-gap oxides and nitrides are probably less sure, since they move with the share of exact exchange. The large cell moved about 95% of r²SCAN's levels and bindings by 0.09 eV or less, though it tends to move a layered host's further. Searching 61 defects again, with three times the random moves, found a lower state in HSE06 for 5 of them, by 0.2 to 0.5 eV, and at 7 of 183 stable charges.", "definitions": "The two parts are nearest neighbours of their kinds of site, and an interstitial lies beside its partner or on an atom beside it. A binding energy is the separate parts' energy less the pair's, so it's positive where they attract. At a fixed charge the parts share it in the cheapest way that their counted states allow, which may leave a hole (h⁺) or an electron (e⁻) to the crystal. At a given Fermi level each has its own stable charge, and electrons come and go at that level. A neutral defect is the lowest of its neutral state and its charged ones with their carriers given to the crystal, at the band's edge or self-trapped. Each charge has the lowest sites, shape and spin that were found for it, so a level may join states on unlike sites. Levels are thermodynamic. Stable charges, structures and unlabelled values are HSE06's. A level at or just beyond an edge is of a localised state, and may lie inside the real gap, above all where HSE06's is too narrow. Another functional's values are for the same charges, from its own valence band, and may lie outside its own gap. They're left out where no such state was obtained in it, or its lowest isn't counted. A state isn't counted if a carrier has over 30% of its weight spread on the far half of the atoms, so shallow, hydrogen-like levels are missing, and such a donor or acceptor shows as charged across the gap. Nor is one in which the host breaks down at an extreme charge, by joining its anions with more holes than the parts bring or by further atoms leaving their sites, though most that have a milder charge's shape do count, as do most pairs with v_O at +2. Such states weren't searched in full. A state's energy is its cell's less the perfect cell's, with its electrons exchanged at the valence band's top and no reservoir for its atoms. Its nearest atoms are in Å from its middle. An atom's moment is the spin in its share of the cell, which can be a neighbour's dangling bond's. A small v is a vacancy.", "notes_with_values_in_HSE06_unless_they_name_another_method": ["Some of these results are doubtful; see the notes after them."], "band_gap_eV": {"HSE06": 1.44, "r2SCAN": 1.0}, "binding_energies": {"at_fixed_charge": [{"reaction": "N_S(0) + Nb_Mo(-1) + h⁺ → N_S–Nb_Mo(0)", "binding_eV": {"HSE06": 0.31}}, {"reaction": "N_S(0) + Nb_Mo(-1) → N_S–Nb_Mo(-1)", "binding_eV": {"HSE06": 0.04, "r2SCAN": 0.0, "r2SCAN_in_the_large_cell": -0.01}}, {"reaction": "N_S(-1) + Nb_Mo(-1) → N_S–Nb_Mo(-2)", "binding_eV": {"HSE06": -0.5, "r2SCAN": -0.47, "r2SCAN_in_the_large_cell": -0.42}}], "by_fermi_level_in_HSE06": [{"fermi_level": "the valence band's top", "reaction": "N_S(0) + Nb_Mo(-1) → N_S–Nb_Mo(0) + e⁻", "binding_eV": {"HSE06": 0.31}}, {"fermi_level": "mid-gap", "reaction": "N_S(-1) + Nb_Mo(-1) → N_S–Nb_Mo(-1) + e⁻", "binding_eV": {"HSE06": -0.4}}, {"fermi_level": "the conduction band's bottom", "reaction": "N_S(-1) + Nb_Mo(-1) → N_S–Nb_Mo(-2)", "binding_eV": {"HSE06": -0.5}}], "between_neutral_defects_in_HSE06": {"binding_eV": {"HSE06": 0.31}, "with_their_carriers_in_the_crystal": ["Nb_Mo(-1)"]}, "further_apart_in_r2SCAN": {"charge": -2, "about": "Some pairings beyond nearest neighbours, on the nearest pair's kinds of site, each relaxed once at its spin, with no search. A negative energy means that it's bound more strongly.", "pairings": [{"sites_apart_Å": 3.98, "energy_above_the_nearest_pair_eV": {"r2SCAN": -0.11}}, {"sites_apart_Å": 4.61, "energy_above_the_nearest_pair_eV": {"r2SCAN": -0.4}}, {"sites_apart_Å": 5.08, "energy_above_the_nearest_pair_eV": {"r2SCAN": -0.11}}, {"sites_apart_Å": 5.08, "energy_above_the_nearest_pair_eV": {"r2SCAN": -0.1}}, {"sites_apart_Å": 5.08, "energy_above_the_nearest_pair_eV": {"r2SCAN": -0.09}}]}}, "stable_charges_in_HSE06": [0, -1, -2], "charge_transition_levels": [{"transition": "(0/-1)", "above_valence_band_eV": {"HSE06": 0.27, "r2SCAN": 0.16, "r2SCAN_in_the_large_cell": 0.14}, "below_conduction_band_in_HSE06_eV": 1.16}, {"transition": "(-1/-2)", "above_valence_band_eV": {"HSE06": 0.82, "r2SCAN": 0.59, "r2SCAN_in_the_large_cell": 0.52}, "below_conduction_band_in_HSE06_eV": 0.62}], "parts_alone": {"N_S": {"stable_charges_in_HSE06": [0, -1], "charge_transition_levels": [{"transition": "(0/-1)", "above_valence_band_eV": {"HSE06": 0.28, "r2SCAN": 0.12, "r2SCAN_in_the_large_cell": 0.11}, "below_conduction_band_in_HSE06_eV": 1.16}]}, "Nb_Mo": {"stable_charges_in_HSE06": [-1], "charge_transition_levels": []}}, "states": [{"method": "HSE06", "charge": 0, "stable_for_fermi_levels_eV": [0.0, 0.27], "net_spin_μB": 0, "structure": "One Nb lies on a 6-fold site of Mo, with 1 N at 2.01 Å, 5 S at 2.45 to 2.48 Å and 2 Mo at 3.04 Å. One N lies 0.62 Å from a 3-fold site of S, with 2 Mo at 1.98 Å and 1 Nb at 2.01 Å. Those two atoms are 2.01 Å apart.", "energy_eV": {"HSE06": 923.586}, "of_which_Kumagai_Oba_correction_eV": 0, "nearest_atoms": ["Nb -0.77 0.44 0.47", "N 0.77 -0.44 -0.47", "Mo 2.27 0.42 0.50", "Mo 0.77 -2.17 0.50", "S -0.83 2.35 -1.08", "S -2.44 -0.46 -1.08", "S -2.47 -0.45 1.99", "S -0.84 2.37 1.99", "S 0.78 -0.45 2.19", "S 3.87 -0.44 -1.06", "S -0.82 -3.11 -1.06", "S 2.32 -3.14 -1.06", "S 2.29 2.27 -1.06", "Mo -2.45 -2.28 0.45", "Mo 0.74 3.27 0.45", "Mo -2.43 3.25 0.45", "Mo -4.03 0.47 0.45"]}, {"method": "HSE06", "charge": -1, "stable_for_fermi_levels_eV": [0.27, 0.82], "net_spin_μB": 1, "structure": "One Nb lies on a 6-fold site of Mo, with 1 N at 2.03 Å, 5 S at 2.45 to 2.47 Å and 2 Mo at 3.04 Å. One N lies 0.60 Å from a 3-fold site of S, with 2 Mo at 2.00 Å and 1 Nb at 2.03 Å. Those two atoms are 2.03 Å apart. Its largest moments, in μB, are 0.28 on N.", "energy_eV": {"HSE06": 923.86}, "of_which_Kumagai_Oba_correction_eV": 0.205, "nearest_atoms": ["Nb -0.77 0.45 0.48", "N 0.77 -0.45 -0.48", "Mo 2.27 0.43 0.51", "Mo 0.77 -2.18 0.51", "S -2.46 -0.44 2.01", "S -0.85 2.36 2.01", "S -2.43 -0.45 -1.08", "S -0.83 2.33 -1.08", "S 0.78 -0.45 2.19", "S 3.87 -0.44 -1.06", "S 2.31 -3.14 -1.06", "S -0.82 -3.11 -1.05", "S 2.29 2.27 -1.05", "Mo -2.44 -2.27 0.47", "Mo 0.74 3.26 0.46", "Mo -2.43 3.25 0.46", "Mo -4.03 0.48 0.46"]}, {"method": "HSE06", "charge": -2, "stable_for_fermi_levels_eV": [0.82, 1.44], "net_spin_μB": 0, "structure": "One Nb lies on a 6-fold site of Mo, with 1 N at 2.04 Å, 5 S at 2.45 to 2.46 Å and 2 Mo at 3.01 Å. One N lies 0.56 Å from a 3-fold site of S, with 2 Mo at 2.00 Å and 1 Nb at 2.04 Å. Those two atoms are 2.04 Å apart.", "energy_eV": {"HSE06": 924.68}, "of_which_Kumagai_Oba_correction_eV": 0.678, "nearest_atoms": ["Nb -0.77 0.44 0.51", "N 0.77 -0.44 -0.51", "Mo 0.75 -2.16 0.52", "Mo 2.24 0.43 0.52", "S -2.47 -0.43 2.04", "S -0.86 2.35 2.03", "S 0.76 -0.44 2.21", "S -2.43 -0.43 -1.07", "S -0.84 2.32 -1.07", "S 3.85 -0.42 -1.05", "S 2.29 -3.13 -1.04", "S -0.82 -3.11 -1.04", "S 2.29 2.26 -1.04", "Mo -2.44 -2.25 0.49", "Mo 0.73 3.24 0.48", "Mo -2.45 3.25 0.47", "Mo -4.04 0.50 0.48"]}], "search": {"charges_tried": [-4, -3, -2, -1, 0, 1, 2], "r2SCAN_relaxations_in_the_small_cell": 273, "r2SCAN_relaxations_in_the_main_cell": 9, "HSE06_relaxations": 5}, "host_crystal": {"lattice": "measured (Physical Review B 65, 0921051, 2002), with the atoms relaxed in r²SCAN", "primitive_cell_Å": ["3.1690 0.0000 0.0000", "-1.5845 2.7444 0.0000", "0.0000 0.0000 12.3240"], "atoms_Å": ["Mo 0.0000 1.8296 3.0810", "Mo 1.5845 0.9148 9.2430", "S 0.0000 1.8296 7.6898", "S 1.5845 0.9148 4.6342", "S 1.5845 0.9148 1.5278", "S 0.0000 1.8296 10.7962"], "static_permittivity_in_r2SCAN_xx_yy_zz": [14.9, 14.9, 6.0], "supercells": {"small": {"atoms": 72, "nearest_image_Å": 11}, "main": {"atoms": 120, "nearest_image_Å": 12.7, "matrix": [[4, 0, 0], [0, -1, -1], [3, 5, 0]], "k_point": [0.23, 0.27, 0.25]}, "large": {"atoms": 240, "nearest_image_Å": 17.6}}}, "notes_on_the_results": {"notes_with_values_in_HSE06_unless_they_name_another_method": ["Nb_Mo(0) has a state whose carrier is too diffuse for this cell (33% of it is on the far half of the atoms), which isn't counted. As the cell gives it, it would be stable by up to 0.09 eV, so a level near that band may be missing."]}, "run_times": ["search of many r²SCAN relaxations, four at a time, in the small cell, 11 runs (72 atoms): 334 to 1,650 s each on 16 vCPUs (AMD EPYC).", "r²SCAN relaxation, in the main cell, 16 runs: 61 to 158 s each on 8 vCPUs (AMD EPYC).", "HSE06 band edges, in the primitive cell (6 atoms): 14 s on 32 vCPUs (AMD EPYC).", "r²SCAN band edges, in the primitive cell, 2 runs (6 atoms): 10 s each on 32 vCPUs (AMD EPYC).", "HSE06 relaxation, in the main cell, 6 runs: 6 to 14 s each on one H100.", "r²SCAN relaxation, in the large cell: 50 s on 32 vCPUs (AMD EPYC).", "r²SCAN relaxation, in the large cell, 3 runs: 5 to 8 s each on one H100."]}